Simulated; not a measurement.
{"material": "amorphous Zr₀.₈Al₀.₂O₁.₁₆N₀.₅ on GaN", "family": "amorphous insulators on GaN and silicon carbide", "design": {"channel": "GaN", "host": "Zr", "guest": "Al", "share": 0.2, "nitrogen": 0.3}, "what": "one cell of amorphous Zr₀.₈Al₀.₂O₁.₁₆N₀.₅", "formula": "Al8Zr32N20O46", "method": "Quenched from the melt with the learned potential PET-MAD, which also gave the vibrations, and relaxed with its cell in r²SCAN (our DFT code). The gap with vibrations is from one snapshot, so its difference from the gap at rest is noisy. A gap is at Γ. It passes over one filled level for every 20 anions, and up to as many empty ones that are spread over fewer than ten atoms. The optical permittivity is from r²SCAN in VASP.", "check_against_measurements": {"summary": "Barriers for holes were compared with 18 photoemission values from three groups, mostly of simple oxides on GaN. A change of insulator within one group's values was 0.63 eV off, against 1.03 eV for predicting no change, but among the metal oxides alone it was hardly better than predicting no change. Barriers for electrons failed the same check (1.6 eV off, no better than no change), and oxynitrides, the interface's own dipole and the other properties are unchecked.", "properties": {"barrier for holes": {"bar": "missed, with an error in a change of 0.63 eV, where 0.5 was allowed and predicting no change gives 1.03", "least_change_taken_as_resolved": "0.65 eV"}}, "failed": {"barrier for electrons": "an error in a change of 1.63 eV, against a bar of 0.50 and 1.60 for predicting no change"}}, "known_limit": "Against 12 measured cases on GaN and SiC, ten of this method's conduction edges were within about 0.8 eV, as often high as low. MgO's was about 3 eV too low, and that of an oxide of Al and Ti 1.5 eV too high. So a change in the barrier for electrons between insulators was no better than predicting none.", "caveats": ["By our own rule, a cell is partly crystallised if its cations' strongest Bragg peak is over half a perfect crystal's. Glassy ones have 0.15 to 0.4 of it, and some lie between.", "The hybrid's gaps of these glasses can miss those of real films by about 2 eV either way. Silica's is 9.9 eV against a measured 8.9 (Afanas'ev and Stesmans, 2000), and MgO's barriers on GaN are 2.3 eV for holes and 0.1 for electrons, against a measured 1.2 and 2.8 (Supardan and colleagues, 2019)."], "quench_ps": 13.8, "partly_crystallised": false, "density_g_cm3": 4.951, "optical_permittivity_zz": 5.16, "gap_ev": {"r2scan": 3.184, "hse06": 4.014, "dielectric_dependent_pbe0": 4.307, "dielectric_dependent_pbe0_with_vibrations": 4.119}, "cations": {"Al": {"anions_around": 4.375, "median_bond_angstrom": 1.823}, "Zr": {"anions_around": 6.062, "median_bond_angstrom": 2.14}}, "largest_force_left_ev_angstrom": 0.032, "structure_from_learned_potential": {"lattice_angstrom": [[11.168, 0.0, 0.0], [0.0, 11.168, 0.0], [0.0, 0.0, 11.168]], "sites_fractional": [["Zr", 0.8108, 0.4906, 0.2809], ["Zr", 0.3551, 0.4412, 0.107], ["Al", 0.0703, 0.2692, 0.1918], ["Zr", 0.2802, 0.0539, 0.7359], ["N", 0.2183, 0.0133, 0.1202], ["Zr", 0.4009, 0.6035, 0.5613], ["Zr", 0.1178, 0.097, 0.5066], ["Zr", 0.4827, 0.2504, 0.5624], ["N", 0.5203, 0.44, 0.5192], ["O", 0.66, 0.3767, 0.2546], ["O", 0.2776, 0.8898, 0.8331], ["Zr", 0.3003, 0.1915, 0.2891], ["N", 0.8852, 0.4651, 0.6577], ["Zr", 0.0919, 0.8343, 0.7948], ["N", 0.4569, 0.0782, 0.6801], ["O", 0.0337, 0.703, 0.6495], ["O", 0.2751, 0.4753, 0.6042], ["O", 0.0576, 0.0133, 0.8495], ["N", 0.224, 0.3061, 0.1388], ["Zr", 0.7802, 0.1796, 0.4929], ["O", 0.0602, 0.8225, 0.9866], ["Zr", 0.7688, 0.3359, 0.7848], ["N", 0.5364, 0.3573, 0.0313], ["N", 0.3286, 0.2558, 0.4592], ["O", 0.4361, 0.7994, 0.01], ["Zr", 0.5901, 0.7177, 0.0947], ["Zr", 0.6739, 0.7427, 0.4639], ["Zr", 0.9728, 0.3943, 0.51], ["O", 0.197, 0.6657, 0.8476], ["Al", 0.6525, 0.4774, 0.0039], ["Al", 0.8941, 0.9302, 0.3306], ["N", 0.4719, 0.5976, 0.1821], ["N", 0.3304, 0.4012, 0.9287], ["N", 0.1441, 0.939, 0.6341], ["N", 0.1514, 0.737, 0.3382], ["O", 0.9463, 0.5483, 0.3996], ["Al", 0.3176, 0.4383, 0.7585], ["O", 0.6488, 0.2232, 0.8541], ["O", 0.1551, 0.4185, 0.7864], ["Zr", 0.5889, 0.9556, 0.673], ["Al", 0.0972, 0.5417, 0.869], ["O", 0.517, 0.7869, 0.7513], ["N", 0.4567, 0.0999, 0.2397], ["O", 0.2354, 0.573, 0.1708], ["Al", 0.5902, 0.6275, 0.7684], ["Zr", 0.37, 0.7426, 0.8548], ["O", 0.9648, 0.2022, 0.5343], ["Zr", 0.8521, 0.2251, 0.0249], ["O", 0.7494, 0.8051, 0.0246], ["N", 0.9384, 0.6094, 0.8955], ["Zr", 0.1822, 0.2963, 0.9424], ["O", 0.5889, 0.6169, 0.9315], ["O", 0.2938, 0.1575, 0.8872], ["O", 0.9051, 0.842, 0.7814], ["O", 0.0723, 0.4418, 0.9921], ["Zr", 0.0571, 0.002, 0.0334], ["Zr", 0.5314, 0.4914, 0.3368], ["O", 0.711, 0.5721, 0.1227], ["O", 0.8094, 0.8059, 0.3688], ["O", 0.3446, 0.8574, 0.2466], ["N", 0.8161, 0.3568, 0.4323], ["O", 0.3332, 0.5308, 0.3932], ["O", 0.125, 0.4157, 0.3918], ["Zr", 0.5998, 0.0035, 0.3395], ["O", 0.891, 0.2056, 0.8385], ["Zr", 0.7033, 0.4686, 0.5569], ["Zr", 0.5675, 0.248, 0.1736], ["N", 0.7971, 0.396, 0.97], ["O", 0.6876, 0.2839, 0.6208], ["O", 0.2863, 0.738, 0.5666], ["O", 0.188, 0.1759, 0.6487], ["O", 0.4255, 0.3217, 0.7267], ["Zr", 0.8758, 0.6413, 0.7186], ["O", 0.2496, 0.0237, 0.3967], ["Zr", 0.1238, 0.7946, 0.5236], ["Al", 0.9274, 0.4795, 0.0361], ["O", 0.9795, 0.9257, 0.1922], ["Zr", 0.4054, 0.9715, 0.1102], ["N", 0.6937, 0.5691, 0.3926], ["Zr", 0.3439, 0.6848, 0.2835], ["O", 0.5121, 0.0765, 0.9963], ["N", 0.5907, 0.8988, 0.1723], ["O", 0.6593, 0.4813, 0.7613], ["Zr", 0.1662, 0.9222, 0.2754], ["O", 0.033, 0.1892, 0.0517], ["O", 0.1003, 0.1734, 0.3129], ["Zr", 0.4741, 0.243, 0.8877], ["O", 0.9306, 0.3514, 0.1698], ["O", 0.7895, 0.0496, 0.3543], ["O", 0.6878, 0.9646, 0.8395], ["N", 0.946, 0.5978, 0.1571], ["Zr", 0.8597, 0.0197, 0.7935], ["O", 0.7664, 0.0478, 0.6366], ["N", 0.5871, 0.9078, 0.4916], ["Al", 0.2652, 0.4046, 0.4635], ["O", 0.7167, 0.1472, 0.1214], ["O", 0.0257, 0.9403, 0.4226], ["Zr", 0.6798, 0.9858, 0.0235], ["O", 0.4913, 0.6831, 0.4165], ["O", 0.5998, 0.1689, 0.4336], ["N", 0.7043, 0.6696, 0.6359], ["Zr", 0.0849, 0.5777, 0.28], ["O", 0.4279, 0.3463, 0.2552], ["O", 0.8601, 0.0293, 0.9879], ["Zr", 0.9127, 0.7327, 0.0343], ["O", 0.4237, 0.5799, 0.7504]]}, "structure_after_r2scan": {"lattice_angstrom": [[11.201, -0.13, -0.056], [-0.13, 11.08, 0.066], [-0.056, 0.066, 11.221]], "sites_fractional": [["Zr", 0.8113, 0.4956, 0.2853], ["Zr", 0.357, 0.444, 0.1061], ["Al", 0.0732, 0.2664, 0.1911], ["Zr", 0.2785, 0.0567, 0.7357], ["N", 0.217, 0.012, 0.1181], ["Zr", 0.4001, 0.6028, 0.5618], ["Zr", 0.1187, 0.0977, 0.5047], ["Zr", 0.4834, 0.2492, 0.5638], ["N", 0.5208, 0.4396, 0.5202], ["O", 0.6618, 0.3814, 0.2563], ["O", 0.275, 0.8914, 0.8334], ["Zr", 0.3027, 0.1898, 0.2881], ["N", 0.8835, 0.466, 0.6592], ["Zr", 0.0884, 0.8335, 0.7971], ["N", 0.4552, 0.0757, 0.6764], ["O", 0.034, 0.7038, 0.6525], ["O", 0.2755, 0.4701, 0.6036], ["O", 0.0549, 0.014, 0.8497], ["N", 0.2261, 0.3065, 0.1383], ["Zr", 0.7786, 0.1784, 0.4935], ["O", 0.0532, 0.8211, 0.9867], ["Zr", 0.7687, 0.3367, 0.7864], ["N", 0.538, 0.359, 0.0324], ["N", 0.33, 0.2532, 0.4573], ["O", 0.4356, 0.796, 0.0044], ["Zr", 0.589, 0.7182, 0.0925], ["Zr", 0.674, 0.7457, 0.4643], ["Zr", 0.9728, 0.3959, 0.513], ["O", 0.194, 0.6659, 0.8476], ["Al", 0.657, 0.4791, 0.0043], ["Al", 0.895, 0.9334, 0.3305], ["N", 0.4737, 0.5987, 0.1848], ["N", 0.3323, 0.404, 0.9294], ["N", 0.1436, 0.9402, 0.6346], ["N", 0.1567, 0.7355, 0.3416], ["O", 0.9512, 0.5516, 0.4034], ["Al", 0.318, 0.4355, 0.7585], ["O", 0.6457, 0.2241, 0.854], ["O", 0.1559, 0.4163, 0.7878], ["Zr", 0.5866, 0.9549, 0.6726], ["Al", 0.0941, 0.5392, 0.8658], ["O", 0.5163, 0.786, 0.7469], ["N", 0.4558, 0.0998, 0.2351], ["O", 0.2373, 0.573, 0.1734], ["Al", 0.5889, 0.6254, 0.769], ["Zr", 0.3672, 0.744, 0.8488], ["O", 0.9658, 0.2012, 0.5283], ["Zr", 0.8546, 0.2251, 0.0258], ["O", 0.7482, 0.8096, 0.0258], ["N", 0.9383, 0.6095, 0.895], ["Zr", 0.1827, 0.2959, 0.9435], ["O", 0.5942, 0.6166, 0.9301], ["O", 0.2924, 0.1587, 0.8873], ["O", 0.9019, 0.8423, 0.7772], ["O", 0.0713, 0.4399, 0.9897], ["Zr", 0.0546, 0.0006, 0.034], ["Zr", 0.5309, 0.4916, 0.3382], ["O", 0.7155, 0.5773, 0.1208], ["O", 0.8072, 0.8082, 0.3668], ["O", 0.3422, 0.8586, 0.2435], ["N", 0.8152, 0.3604, 0.4361], ["O", 0.3339, 0.5292, 0.3947], ["O", 0.1237, 0.4112, 0.3938], ["Zr", 0.5996, 0.0038, 0.336], ["O", 0.8902, 0.2088, 0.8402], ["Zr", 0.703, 0.4694, 0.5589], ["Zr", 0.5708, 0.2509, 0.1752], ["N", 0.7981, 0.3956, 0.9725], ["O", 0.6859, 0.2822, 0.621], ["O", 0.2872, 0.7358, 0.5753], ["O", 0.1882, 0.1783, 0.6461], ["O", 0.4238, 0.3183, 0.7274], ["Zr", 0.8735, 0.6425, 0.7204], ["O", 0.2509, 0.0212, 0.3975], ["Zr", 0.1273, 0.7939, 0.5262], ["Al", 0.9313, 0.4753, 0.0421], ["O", 0.9796, 0.9271, 0.1939], ["Zr", 0.4015, 0.971, 0.1058], ["N", 0.6946, 0.5717, 0.3946], ["Zr", 0.3452, 0.6859, 0.2835], ["O", 0.5089, 0.0758, 0.9921], ["N", 0.5883, 0.8998, 0.1695], ["O", 0.6595, 0.4809, 0.7619], ["Zr", 0.166, 0.9221, 0.2763], ["O", 0.0356, 0.1885, 0.0512], ["O", 0.1038, 0.167, 0.3093], ["Zr", 0.4738, 0.2449, 0.8909], ["O", 0.9349, 0.348, 0.1698], ["O", 0.7908, 0.0514, 0.3538], ["O", 0.6862, 0.9663, 0.8378], ["N", 0.9491, 0.5953, 0.1596], ["Zr", 0.8596, 0.02, 0.7943], ["O", 0.7681, 0.0493, 0.6371], ["N", 0.588, 0.9094, 0.4902], ["Al", 0.2642, 0.4004, 0.4638], ["O", 0.7155, 0.1491, 0.1196], ["O", 0.0269, 0.9377, 0.4223], ["Zr", 0.6768, 0.9884, 0.0206], ["O", 0.4912, 0.6834, 0.4183], ["O", 0.6003, 0.1704, 0.429], ["N", 0.7016, 0.669, 0.6362], ["Zr", 0.0884, 0.5754, 0.283], ["O", 0.4307, 0.3464, 0.2539], ["O", 0.8585, 0.0312, 0.988], ["Zr", 0.9059, 0.7276, 0.0346], ["O", 0.4234, 0.5773, 0.7497]]}, "run_times": ["r²SCAN and HSE06 on the channel's crystal in our DFT code (4 atoms): 11 s on 16 vCPUs (Intel Xeon).", "melt, quench and vibrations of the glass with PET-MAD, 6 runs (106 atoms): 1,608 to 2,401 s each on 4 vCPUs (AMD EPYC).", "r²SCAN relaxation of the glass in our DFT code, 6 runs (106 atoms): 167 to 1,464 s each on 16 vCPUs (Intel Xeon).", "levels of the glass in our DFT code, once with HSE06 and twice with dielectric-dependent PBE0, 6 runs (106 atoms): 333 to 1,215 s each on 16 vCPUs (Intel Xeon).", "melt and quench of the insulator on the channel with PET-MAD, 10 runs (282 atoms): 1,155 to 1,513 s each on 16 vCPUs (AMD EPYC).", "r²SCAN relaxation of the stack in our DFT code, 10 runs (372 atoms): 300 to 682 s each on 16 vCPUs (Intel Xeon)."]}